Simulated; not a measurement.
{"formula": "CrMn2Pt", "space_group": "P4/mmm", "property": "plasma frequency and Fermi velocity", "method": {"name": "r²SCAN", "program": "The DFT code and BoltzTraP2 26.3.1", "known_error": "In our tests on 28 metals, its plasma frequencies missed the measured ones by 13% in the median and were mostly too high, most of all in the magnets Fe and FeSn, at 1.7 and 2.6 times the measured."}, "notes": ["BoltzTraP2 interpolated the bands from 320 irreducible k-points. The sums over the Fermi surface are at 300 K, without spin–orbit coupling. The plasma frequency is Drude's, unscreened. All electrons are taken to have one mean free path λ, which isn't calculated. Correlations that make electrons heavier are left out.", "These are the figures of the magnetic order that is given, and can change much with that order.", "The remaining notes are on the crystal's structure and ground state.", "r²SCAN can give a metal moments that are too large, or that the real one lacks, and can choose the wrong order.", "r²SCAN's large moments on Mn made several metals' volumes over 5% too large in our tests."], "structure": {"cell": {"a": 3.944, "c": 3.697}, "sites": [["Cr", "1a", 0, 0, 0], ["Mn", "2e", 0, 0.5, 0.5], ["Pt", "1c", 0.5, 0.5, 0]], "relaxed_in": "r²SCAN", "starting_structure": "a calculated one from the Alexandria database"}, "values": {"plasma_frequency_eV": 4.46, "rms_fermi_velocity_1e5_m_per_s": 5.7, "resistivity_times_mean_free_path_1e-16_ohm_m2": 15.0, "lowest_plasma_frequency_eV": 3.81, "highest_plasma_frequency_eV": 5.54, "resistivity_times_mean_free_path_along_best_axis_1e-16_ohm_m2": 10.1, "resistivity_times_mean_free_path_along_worst_axis_1e-16_ohm_m2": 19.7, "spin_polarisation_of_current_percent": -31}, "ground_state": {"method": "r²SCAN", "program": "dft", "energy_above_hull_meV_per_atom": 0, "magnetic_order": "ferrimagnetic"}, "notes_on_the_results": {"notes": ["The plasma frequency is 3.81 eV in the ab plane and 5.54 along c, with a root mean square of 4.46.", "The resistivity times λ is 19.7 × 10⁻¹⁶ Ω m² in the ab plane and 10.1 along c, with a harmonic mean of 15.0.", "The mean plasma frequency is 2.62 eV for the majority spin and 3.61 eV for the minority spin, which add in squares. In these sums the two spins have 0.10 and 0.24 states per eV and atom, with root-mean-square velocities of 6.12 and 5.51 × 10⁵ m/s. With one relaxation time, the current's spin polarisation is 31%, in favour of the minority spin."]}, "run_times": {"this_property": ["r²SCAN single point with band energies (4 atoms, 3,456 k-points, bands at 135 k-points, spin-polarised): 30 s on 4 vCPUs (AMD EPYC).", "r²SCAN single point with band energies, 2 runs (4 atoms, 3,456 k-points, bands at 320 k-points, spin-polarised): 12 to 13 s each on 16 vCPUs (AMD EPYC).", "BoltzTraP2, band interpolation and Boltzmann transport, 2 runs (4 atoms, 9 bands): 13 s (135 irreducible k-points) and 13 s (320 irreducible k-points) on 4 vCPUs (AMD EPYC).", "Together these used 10 vCPU-minutes."]}}